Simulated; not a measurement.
{"subject": "Diffusion of B as an interstitial along the coincidence interface of tetragonal MoSi2(110) with β-Si3N4(0001)", "series": ["Interstitials diffusing along the coincidence interface of tetragonal MoSi2(110) with β-Si3N4(0001), in which the moving element changes", "Diffusion of B as an interstitial along interfaces of MoSi2 (C11b), in which the liner or cap changes"], "method": "Plane-wave PAW r²SCAN, at a cutoff of 510 eV, with no spin–orbit coupling, zero-point energy, tunnelling or entropy. The periodic cell has 110 sites and one defect, 7.8 Å from its images. Its size is fixed, as are the atoms at its second interface, 13.6 Å away through the MoSi2 and 12.1 Å on the other side. The perfect crystal's cell has 81 sites, and meshes that are about as dense. The perfect crystal's lowest form was also relaxed in r²SCAN in a cell of 432 sites. That changes its lowest energy by -0.38 eV in r²SCAN, -0.33 eV in PBEsol and -0.31 eV in RPBE, and the segregation energies count from there. The perfect crystal's barriers are still the smaller cell's. A learned potential proposed the defect's forms and the hops between them, some of several atoms at once, from 4.5 Å into the MoSi2, where heights are negative, to 1.0 Å beyond the interface. The guest wasn't tried on the sites of the Si3N4 or inside that, where it may lie lower. An optimiser of ours then relaxed on r²SCAN's forces the forms that might be lowest, and the forms and saddles of the lowest routes, aiming at 0.03 eV/Å, on 6 k-points and with a Gaussian smearing of 0.25 eV. Those runs had no spin. Hops in which atoms pass from site to site in a ring round the cell, or that take an antisite about half its width from the rest of the defect, were left out. Each relaxed hop was traced from end to end, in steps that move no atom by more than about 1 Å, so a short one may have no points but its ends and its top. No frequencies were calculated. Each energy is a single point on 42 k-points, with a search for lower electronic states, extrapolated from a smearing of 0.15 eV. There the program solves a few k-points and interpolates to the rest, and the search's trials take a coarser mesh. The other methods are such single points on r²SCAN's deciding structures, on 42 k-points, scaled to their own volume of MoSi2: PBEsol (480 eV, lengths × 0.9978) and RPBE (480 eV, lengths × 1.0101). Lengths, charges and moments are r²SCAN's. A route is a chain of hops that carries B on without end, at least partly along the named direction, and its migration barrier is its highest point over that defect's lowest form. Each migration barrier counts from the lowest state in its own cell, so where the interface binds the mover it can have a higher one than the crystal and still carry more.", "known_errors": "In random cases without a gap, a second search, twice as hard and on another potential, changed the easiest direction's value by 0.03 eV on average (2% of the mean value), and by over 0.1 eV in 4 of 32, and the other direction's by 0.02 eV on average (1% of the mean value), and by over 0.1 eV in 3 of 32. In tests, mostly of metals' grain boundaries, a new search in a cell of about twice the area changed the easiest direction's value by 0.15 eV on average (8% of the mean value), and by over 0.1 eV in 7 of 12, and the other direction's by 0.13 eV on average (6% of the mean value), and by over 0.1 eV in 3 of 11. One ordered boundary or interface at 0 K isn't a real one, which is more disordered and has many routes. In MoSi2 and WSi2 a defect's energy can converge slowly with the cell's size. So a weak binding's sign may differ at a lower coverage. ", "lab_check": "This sort missed its lab check, of activation energies along wires' interfaces. Differences between liners or caps were off by 0.39 eV, or 128% of their measured size. Real liners and caps are often amorphous, and ours are crystals.", "clean_interface": {"method": "r²SCAN", "surface_cells_of_wire_and_partner": [3, 1], "angle_between_their_shortest_lattice_vectors_deg": 29.9, "wire_strain_percent": 0, "partner_principal_strains_percent": [3.1, 2.8], "wire_thickness_A": 13.6, "partner_thickness_A": 12.1, "wire_atoms_in_a_full_layer": 9, "wire_atoms_added_at_the_interface": 0, "wires_outer_layers": [{"atoms": 9, "spacing_from_the_partners_first_layer_A": 2.05}], "pairs_across_the_interface": {"Mo-N": {"shortest_A": 2.8}, "Mo-Si": {"shortest_A": 2.46, "within_3.18_A": {"pairs_per_nm2": 5.6, "mean_A": 2.51}}, "Si-N": {"shortest_A": 1.77, "within_2.18_A": {"pairs_per_nm2": 7.5, "mean_A": 1.89}}, "Si-Si": {"shortest_A": 2.51, "within_2.66_A": {"pairs_per_nm2": 7.5, "mean_A": 2.57}}}, "work_of_parting_one_layer_within_the_wire_J_m2": 3.57, "found_by": "learned potentials' searches over translations and the number of the wire's formula units, with the lowest forms relaxed in r²SCAN. The orientation and termination were chosen, and the interface was kept sharp."}, "in_the_perfect_crystal": [{"defect": "B as an interstitial", "searched": {"PET-MAD": {"starts": 30, "forms": 3, "paths": 15}, "r²SCAN": {"forms": 2, "paths": 1, "further_tops_looked_at": 1}}, "forms": [{"form": "A", "B": {"neighbours_A": {"Si": [1.99, 1.99, 1.99, 1.99], "Mo": [2.48, 2.49, 2.49, 2.49]}, "next_atom_beyond_those_A": 3.63, "Voronoi_volume_A3": 8.9, "Bader_charge_e": -2.36}, "over_the_lowest_form_eV": {"r²SCAN": 0.0}}, {"form": "B", "B": {"neighbours_A": {"Mo": [1.91, 1.91], "Si": [2.11, 2.11, 2.11, 2.11]}, "next_atom_beyond_those_A": 3.11, "Voronoi_volume_A3": 8.6, "Bader_charge_e": -1.7}, "over_the_lowest_form_eV": {"r²SCAN": 1.64}}], "main_hops": [{"hop": 1, "between_forms": ["A", "B"], "atoms_that_move_A": [["B", 1.95]], "B_at_the_top": {"neighbours_A": {"Si": [1.96, 1.96, 2.49, 2.5, 2.53, 2.54], "Mo": [2.02, 2.02]}, "next_atom_beyond_those_A": 3.51, "Voronoi_volume_A3": 9.0, "Bader_charge_e": -1.57}, "top_over_its_two_ends_eV": {"r²SCAN": [2.15, 0.51]}, "top_over_the_lowest_form_eV": {"r²SCAN": 2.15}}], "lowest_route_in_any_direction": {"hops_in_a_repeat": 4, "repeat_A": 7.82, "highest_hop": 1, "migration_barrier_eV": {"r²SCAN": 2.15, "PBEsol": 1.95, "RPBE": 1.8}}}], "at_the_interface": [{"defect": "B as an interstitial", "searched": {"PET-MAD": {"starts": 213, "forms": 61, "paths": 835}, "r²SCAN": {"forms": 24, "paths": 21, "further_tops_looked_at": 44}}, "forms": [{"form": "A", "B": {"height_A": 0.27, "neighbours_A": {"N": [1.37]}, "next_atom_beyond_those_A": 2.0, "Voronoi_volume_A3": 11.5, "Bader_charge_e": 0.5}, "over_the_lowest_form_eV": {"r²SCAN": 0.0}}, {"form": "B", "B": {"height_A": -0.06, "neighbours_A": {"N": [1.45]}, "next_atom_beyond_those_A": 2.02, "Voronoi_volume_A3": 10.2, "Bader_charge_e": -0.22}, "atoms_between_sites": ["B", "Si"], "over_the_lowest_form_eV": {"r²SCAN": 0.25}}, {"form": "C", "B": {"height_A": -2.13, "neighbours_A": {"Si": [2.01, 2.02, 2.05, 2.11]}, "next_atom_beyond_those_A": 2.34, "Voronoi_volume_A3": 9.3, "Bader_charge_e": -2.02}, "over_the_lowest_form_eV": {"r²SCAN": 0.74}}, {"form": "D", "B": {"height_A": -2.12, "neighbours_A": {"Si": [2.02, 2.02, 2.13], "Mo": [2.31, 2.33, 2.59, 2.62]}, "next_atom_beyond_those_A": 2.91, "Voronoi_volume_A3": 11.1, "Bader_charge_e": -1.71}, "atoms_between_sites": ["B", "Si", "Si"], "host_atoms_well_off_their_sites": 2, "over_the_lowest_form_eV": {"r²SCAN": 1.46}}, {"form": "E", "B": {"height_A": -2.05, "neighbours_A": {"Si": [2.02, 2.05, 2.09], "Mo": [2.28, 2.34]}, "next_atom_beyond_those_A": 2.62, "Voronoi_volume_A3": 11.3, "Bader_charge_e": -1.6}, "atoms_between_sites": ["B", "Si"], "host_atoms_well_off_their_sites": 1, "over_the_lowest_form_eV": {"r²SCAN": 1.5}}, {"form": "F", "B": {"height_A": -1.27, "neighbours_A": {"Si": [2.04, 2.07], "Mo": [2.17, 2.21, 2.27]}, "next_atom_beyond_those_A": 2.97, "Voronoi_volume_A3": 12.2, "Bader_charge_e": -1.29}, "atoms_between_sites": ["B", "N", "Si", "Si"], "host_atoms_well_off_their_sites": 3, "over_the_lowest_form_eV": {"r²SCAN": 1.53}}, {"form": "G", "B": {"height_A": 0.66, "neighbours_A": {"N": [1.48, 1.5]}, "next_atom_beyond_those_A": 2.11, "Voronoi_volume_A3": 8.7, "Bader_charge_e": 1.07}, "atoms_between_sites": ["B", "Si"], "host_atoms_well_off_their_sites": 1, "over_the_lowest_form_eV": {"r²SCAN": 1.72}}, {"form": "H", "B": {"height_A": 0.66, "neighbours_A": {"N": [1.49, 1.5]}, "next_atom_beyond_those_A": 2.11, "Voronoi_volume_A3": 8.7, "Bader_charge_e": 1.06}, "atoms_between_sites": ["B", "Si"], "host_atoms_well_off_their_sites": 1, "over_the_lowest_form_eV": {"r²SCAN": 1.72}}, {"form": "I", "B": {"height_A": 0.16, "neighbours_A": {"N": [1.38]}, "next_atom_beyond_those_A": 2.03, "Voronoi_volume_A3": 9.1, "Bader_charge_e": 0.08}, "atoms_between_sites": ["B", "Si"], "host_atoms_well_off_their_sites": 1, "over_the_lowest_form_eV": {"r²SCAN": 1.79}}], "main_hops": [{"hop": 1, "between_forms": ["H", "B"], "atoms_that_move_A": [["B", 1.74], ["Si", 0.86]], "B_at_the_top": {"height_A": 0.46, "neighbours_A": {"N": [1.42]}, "next_atom_beyond_those_A": 1.78, "Voronoi_volume_A3": 8.9, "Bader_charge_e": 0.66}, "top_over_its_two_ends_eV": {"r²SCAN": [0.36, 1.83]}, "top_over_the_lowest_form_eV": {"r²SCAN": 2.08}}, {"hop": 2, "between_forms": ["F", "D"], "atoms_that_move_A": [["B", 2.19]], "B_at_the_top": {"height_A": -1.39, "neighbours_A": {"Si": [2.03, 2.47, 2.53, 2.55], "Mo": [2.28, 2.32, 2.6]}, "next_atom_beyond_those_A": 2.77, "Voronoi_volume_A3": 12.1, "Bader_charge_e": -0.78}, "top_over_its_two_ends_eV": {"r²SCAN": [0.57, 0.64]}, "top_over_the_lowest_form_eV": {"r²SCAN": 2.11}}, {"hop": 3, "between_forms": ["E", "C"], "atoms_that_move_A": [["B", 2.41], ["Si", 1.21], ["Si", 0.87]], "B_at_the_top": {"height_A": -1.54, "neighbours_A": {"Si": [2.08, 2.18, 2.47], "Mo": [2.33, 2.45, 2.48]}, "next_atom_beyond_those_A": 2.79, "Voronoi_volume_A3": 12.2, "Bader_charge_e": -0.73}, "top_over_its_two_ends_eV": {"r²SCAN": [0.66, 1.41]}, "top_over_the_lowest_form_eV": {"r²SCAN": 2.15}}, {"hop": 4, "between_forms": ["G", "I"], "atoms_that_move_A": [["B", 0.8]], "B_at_the_top": {"height_A": 0.36, "neighbours_A": {"N": [1.4]}, "next_atom_beyond_those_A": 2.08, "Voronoi_volume_A3": 8.8, "Bader_charge_e": 0.32}, "top_over_its_two_ends_eV": {"r²SCAN": [0.55, 0.48]}, "top_over_the_lowest_form_eV": {"r²SCAN": 2.27}}], "lowest_route_along_[-111]": {"hops_in_a_repeat": 14, "repeat_A": {"[-111]": 6.79, "the normal to [-111]": 3.92}, "highest_hop": 4, "migration_barrier_eV": {"r²SCAN": 2.27, "PBEsol": 2.0, "RPBE": 2.04}}, "lowest_route_along_the_normal_to_[-111]": {"hops_in_a_repeat": 14, "repeat_A": {"[-111]": 6.79, "the normal to [-111]": 3.92}, "highest_hop": 4, "migration_barrier_eV": {"r²SCAN": 2.27, "PBEsol": 2.0, "RPBE": 2.04}}}], "result": {"in the perfect crystal": {"migration_barrier_eV": {"r²SCAN": 2.15, "PBEsol": 1.95, "RPBE": 1.8}}, "along [-111]": {"migration_barrier_eV": {"r²SCAN": 2.27, "PBEsol": 2.0, "RPBE": 2.04}}, "along the normal to [-111]": {"migration_barrier_eV": {"r²SCAN": 2.27, "PBEsol": 2.0, "RPBE": 2.04}}, "segregation_energy_eV_negative_if_bound": {"r²SCAN": -2.95, "PBEsol": -2.83, "RPBE": -2.88}, "easiest_top_over_the_lowest_state_in_the_perfect_crystal_eV": {"r²SCAN": -0.68, "PBEsol": -0.83, "RPBE": -0.84}, "easiest_direction_less_the_perfect_crystal_eV": {"r²SCAN": 0.12, "PBEsol": 0.05, "RPBE": 0.25}, "agreement": "In r²SCAN and RPBE the migration barrier is higher along the interface. In PBEsol the difference is within 0.05 eV of zero. They span 0.20 eV, or 80% of the largest.", "with_the_segregation_energy_counted": {"about": "That difference plus the segregation energy is the change in the activation energy of the flux that this defect carries, while it's dilute and in equilibrium with the perfect crystal. A strongly bound one soon fills its sites, and then gains less. Another defect may carry more.", "easiest_direction_less_the_perfect_crystal_eV": {"r²SCAN": -2.83, "PBEsol": -2.78, "RPBE": -2.64}, "agreement": "The methods agree on the sign. In r²SCAN, PBEsol and RPBE that flux has a lower activation energy along the interface. They span 0.19 eV, or 7% of the largest."}, "log10_rates": {"about": "The common logarithm of (kT/h) exp(−E/kT), per second, with that migration barrier as E. The prefactor is assumed, and entropies and correlation are left out, so it may be off by a few powers of ten. It's for a defect that is already there.", "at_100_C": {"easiest direction": {"r²SCAN": -17.8, "PBEsol": -14.1, "RPBE": -14.7, "spread": 3.7}, "perfect crystal": {"r²SCAN": -16.1, "PBEsol": -13.4, "RPBE": -11.4, "spread": 4.7}}, "at_400_C": {"easiest direction": {"r²SCAN": -3.8, "PBEsol": -1.8, "RPBE": -2.1, "spread": 2.0}, "perfect crystal": {"r²SCAN": -2.9, "PBEsol": -1.5, "RPBE": -0.3, "spread": 2.6}}}}, "structures": {"of": "B as an interstitial, at the interface, relaxed in r²SCAN", "cell_A": [[6.7653, 3.9183, 0.0], [-6.7868, 3.9183, 0.0], [-1.0811, -1.0037, 25.6823]], "interface_at_z_A": 12.84, "symbols": "Mo Si Si Mo Si Si Mo Si Si Si Si Si N N N N Si Si Si N N N N Mo Si Si Mo Si Si Mo Si Si Mo Si Si Mo Si Si Mo Si Si Mo Si Si Mo Si Si Mo Si Si Mo Si Si Mo Si Si Mo Si Si Mo Si Si Mo Si Si Mo Si Si Si Si Si N N N N Si Si Si N N N N Si Si Si N N N N Si Si Si N N N N Si Si Si N N N N Si Si Si N N N N B", "lowest_form_A": [[5.3, 3.44, 0.5], [0.76, 0.9, 0.51], [-2.58, 1.0, 25.52], [-3.77, 3.5, 0.37], [-1.41, 4.76, 0.24], [1.74, 1.27, 25.55], [0.75, 3.45, 0.59], [3.09, 4.74, 0.55], [0.94, 5.97, 0.06], [1.09, 5.27, 22.54], [1.5, 2.25, 22.48], [3.91, 4.12, 22.48], [2.17, 3.88, 22.61], [-4.62, 2.76, 22.4], [-0.24, 2.46, 22.42], [4.63, 2.5, 22.41], [-1.15, 2.48, 23.9], [-1.73, 5.63, 23.9], [-4.08, 3.58, 23.82], [-2.33, 3.89, 23.9], [-2.3, 1.15, 23.78], [0.05, 5.4, 23.95], [2.05, 1.28, 23.81], [-0.35, 5.39, 2.67], [-4.86, 2.79, 2.62], [-0.36, 0.16, 2.63], [-2.61, 1.49, 2.7], [-0.37, 2.77, 2.68], [-2.62, 4.09, 2.54], [1.92, 1.46, 2.7], [4.17, 2.76, 2.63], [1.92, 4.08, 2.68], [0.8, 3.42, 4.91], [3.06, 4.73, 4.88], [0.78, 6.02, 4.87], [5.31, 3.42, 4.89], [0.81, 0.81, 4.86], [-1.46, 2.11, 4.91], [-3.72, 3.42, 4.89], [-1.46, 4.73, 4.85], [3.06, 2.11, 4.89], [1.94, 1.45, 7.1], [4.21, 2.76, 7.12], [1.93, 4.06, 7.16], [-0.32, 5.37, 7.11], [-4.82, 2.75, 7.12], [-0.31, 0.14, 7.13], [-2.57, 1.43, 7.12], [-0.31, 2.76, 7.15], [-2.58, 4.05, 7.14], [-3.67, 3.39, 9.31], [-1.42, 4.67, 9.38], [3.06, 2.06, 9.32], [0.82, 3.4, 9.34], [3.06, 4.72, 9.41], [0.83, 6.01, 9.37], [5.35, 3.38, 9.34], [0.84, 0.78, 9.39], [-1.42, 2.08, 9.4], [-2.57, 1.37, 11.53], [-0.42, 2.58, 12.17], [-2.58, 3.99, 11.59], [1.96, 1.4, 11.5], [4.12, 2.72, 11.42], [1.92, 3.99, 11.86], [-0.3, 5.38, 11.58], [-4.61, 2.91, 12.26], [-0.27, 0.12, 11.56], [0.85, 5.25, 13.94], [1.48, 2.16, 13.85], [3.88, 4.29, 13.85], [2.08, 3.9, 13.81], [-4.88, 2.73, 14.0], [-0.25, 2.49, 13.94], [4.68, 2.68, 14.12], [-1.35, 2.51, 15.27], [-1.77, 5.48, 15.42], [-4.21, 3.65, 15.28], [-2.46, 3.89, 15.18], [-2.42, 1.11, 15.36], [-0.03, 5.23, 15.44], [1.94, 1.37, 15.34], [1.06, 5.3, 16.79], [1.4, 2.26, 16.74], [3.87, 4.1, 16.76], [2.12, 3.88, 16.71], [-4.7, 2.83, 16.75], [-0.36, 2.45, 16.73], [-2.2, 6.39, 16.82], [-1.34, 2.46, 18.17], [-1.68, 5.5, 18.22], [-4.16, 3.7, 18.16], [-2.39, 3.89, 18.15], [-2.37, 1.02, 18.19], [0.08, 5.32, 18.23], [1.89, 1.39, 18.17], [1.1, 5.31, 19.65], [1.43, 2.26, 19.61], [3.91, 4.07, 19.62], [2.15, 3.88, 19.64], [-4.65, 2.84, 19.59], [-0.33, 2.44, 19.59], [4.64, 2.46, 19.63], [-1.3, 2.45, 21.04], [-1.64, 5.5, 21.04], [-4.12, 3.69, 21.01], [-2.36, 3.88, 21.08], [-2.34, 1.02, 21.03], [0.11, 5.31, 21.08], [1.95, 1.39, 21.02], [-1.24, -1.6, 13.11]], "top_of_the_easiest_route_A": [[5.3, 3.44, 0.5], [0.76, 0.9, 0.51], [-2.58, 1.0, 25.52], [-3.77, 3.5, 0.37], [-1.41, 4.76, 0.24], [1.74, 1.27, 25.55], [0.75, 3.45, 0.59], [3.09, 4.74, 0.55], [0.94, 5.97, 0.06], [1.09, 5.27, 22.54], [1.5, 2.25, 22.48], [3.91, 4.12, 22.48], [2.17, 3.88, 22.61], [-4.62, 2.76, 22.4], [-0.24, 2.46, 22.42], [4.63, 2.5, 22.41], [-1.15, 2.48, 23.9], [-1.73, 5.63, 23.9], [-4.08, 3.58, 23.82], [-2.33, 3.89, 23.9], [-2.3, 1.15, 23.78], [0.05, 5.4, 23.95], [2.05, 1.28, 23.81], [-0.34, 5.4, 2.68], [-4.85, 2.8, 2.63], [-0.35, 0.17, 2.64], [-2.59, 1.5, 2.71], [-0.35, 2.78, 2.69], [-2.61, 4.09, 2.55], [1.93, 1.47, 2.71], [4.18, 2.77, 2.65], [1.93, 4.09, 2.68], [0.82, 3.43, 4.93], [3.09, 4.74, 4.89], [0.81, 6.04, 4.89], [5.34, 3.43, 4.92], [0.84, 0.82, 4.89], [-1.44, 2.12, 4.92], [-3.69, 3.43, 4.91], [-1.43, 4.74, 4.87], [3.08, 2.12, 4.91], [1.99, 1.46, 7.14], [4.25, 2.77, 7.15], [1.97, 4.07, 7.18], [-0.28, 5.38, 7.14], [-4.79, 2.77, 7.14], [-0.28, 0.15, 7.18], [-2.53, 1.46, 7.14], [-0.27, 2.77, 7.16], [-2.55, 4.07, 7.17], [-3.64, 3.43, 9.36], [-1.38, 4.71, 9.42], [3.14, 2.1, 9.4], [0.88, 3.4, 9.36], [3.16, 4.73, 9.41], [0.87, 6.04, 9.42], [5.4, 3.41, 9.36], [0.89, 0.81, 9.42], [-1.37, 2.11, 9.42], [-2.48, 1.39, 11.56], [-0.4, 2.83, 12.17], [-2.52, 4.03, 11.6], [1.99, 1.47, 11.65], [4.47, 2.65, 12.15], [2.0, 4.18, 11.54], [-0.21, 5.35, 11.55], [-4.63, 2.86, 12.18], [-0.24, 0.09, 11.59], [0.82, 5.28, 13.85], [1.01, 1.39, 13.87], [3.93, 4.43, 13.9], [2.16, 4.03, 13.89], [-4.89, 2.77, 13.96], [-0.37, 2.38, 13.95], [4.38, 2.7, 13.98], [-1.4, 2.57, 15.32], [-1.82, 5.58, 15.26], [-4.2, 3.57, 15.31], [-2.48, 3.94, 15.15], [-2.43, 1.17, 15.43], [-0.08, 5.29, 15.35], [1.73, 1.18, 15.4], [1.0, 5.27, 16.74], [1.34, 2.24, 16.73], [3.82, 4.1, 16.76], [2.07, 3.85, 16.68], [-4.68, 2.75, 16.76], [-0.4, 2.5, 16.75], [-2.24, 6.4, 16.74], [-1.38, 2.46, 18.18], [-1.72, 5.5, 18.16], [-4.2, 3.67, 18.16], [-2.44, 3.88, 18.14], [-2.4, 1.01, 18.19], [0.05, 5.31, 18.2], [1.86, 1.37, 18.16], [1.07, 5.3, 19.63], [1.41, 2.25, 19.6], [3.89, 4.06, 19.62], [2.12, 3.87, 19.62], [-4.68, 2.83, 19.59], [-0.35, 2.44, 19.59], [4.62, 2.45, 19.6], [-1.31, 2.45, 21.04], [-1.66, 5.5, 21.03], [-4.13, 3.68, 21.01], [-2.37, 3.88, 21.07], [-2.35, 1.02, 21.02], [0.1, 5.3, 21.08], [1.94, 1.38, 21.02], [-4.4, -1.09, 13.2]]}, "run_times": ["search for forms and paths on the learned potential PET-MAD (111 atoms): 6,075 s on 16 vCPUs (AMD EPYC).", "r²SCAN relaxations of forms, paths and saddles in the DFT code, 18 runs (111 atoms): 11 to 176 s each on one H100.", "force constants on the learned potential PET-MAD, from which DFT's optimiser starts, 13 runs (111 atoms): 28 to 143 s each on 8 vCPUs (AMD EPYC, Intel Xeon).", "search for forms and paths on the learned potential PET-MAD, 17 runs (82 to 111 atoms): 2 to 1,789 s each on 8 vCPUs (AMD EPYC, Intel Xeon).", "r²SCAN single point, with a search for lower electronic states, in the DFT code, 20 runs (81 to 111 atoms): 230 to 919 s each on 8 vCPUs (AMD EPYC, AMD EPYC 9755, Intel Xeon).", "PBEsol stresses of the perfect crystal, for its lattice, in the DFT code (3 atoms): 20 s on 16 vCPUs (AMD EPYC).", "PBEsol single point, with a search for lower electronic states, in the DFT code, 8 runs (81 to 111 atoms): 78 to 371 s each on 8 vCPUs (AMD EPYC, AMD EPYC 9755).", "RPBE stresses of the perfect crystal, for its lattice, in the DFT code (3 atoms): 19 s on 16 vCPUs (AMD EPYC).", "RPBE single point, with a search for lower electronic states, in the DFT code, 8 runs (81 to 111 atoms): 99 to 455 s each on 8 vCPUs (AMD EPYC, AMD EPYC 9755).", "r²SCAN relaxations of forms, paths and saddles in the DFT code, 3 runs (82 atoms): 213 to 422 s each on 8 vCPUs (AMD EPYC 9755).", "r²SCAN relaxation (82 atoms): 219 s on 8 vCPUs (Intel Xeon).", "rev-vdW-DF2 stresses of the perfect crystal, for its lattice, in the DFT code (3 atoms): 36 s on 16 vCPUs (Intel Xeon).", "rev-vdW-DF2 single point, with a search for lower electronic states, in the DFT code, 2 runs (81 to 82 atoms): 112 to 179 s each on 8 vCPUs (AMD EPYC, Intel Xeon).", "r²SCAN relaxation (433 atoms): 22 s on one H100.", "r²SCAN single point, with a search for lower electronic states, in the DFT code, 2 runs (432 to 433 atoms): 57 to 69 s each on one H100.", "PBEsol single point, with a search for lower electronic states, in the DFT code, 2 runs (432 to 433 atoms): 23 to 35 s each on one H100.", "RPBE single point, with a search for lower electronic states, in the DFT code, 2 runs (432 to 433 atoms): 20 to 32 s each on one H100.", "rev-vdW-DF2 single point, with a search for lower electronic states, in the DFT code, 2 runs (432 to 433 atoms): 22 to 34 s each on one H100."]}